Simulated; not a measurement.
{"formula": "KGdS2", "space_group": "R-3m", "property": "relaxed structure and formation energy", "method": {"name": "r²SCAN+rVV10", "program": "dft", "known_error": "On compounds with a large volume per atom in our tests, it missed measured formation enthalpies by 0.06 eV per atom and volumes by 1.7% on average. Its competing phases and elements may have used any of our builds. Put on one zero, their energies agreed within 0.13 meV per atom in nine of ten, but about one magnetic run in fifty ended in another state."}, "notes": ["A learned potential took the relaxation's first steps, and DFT finished it. No distortion of lower symmetry was looked for, except any that an order of spins or orbitals brings, so the crystal may be unstable against one.", "The hull is built from a list of measured and predicted phases of these elements, in the same method. Most of those were relaxed by a learned potential and then loosely by DFT, which in a few left the potential's cell as it was.", "Its gap is called direct or indirect in the zone of the magnetic cell, which is twice as large as the crystal's primitive cell and folds its bands.", "The gap in r²SCAN+rVV10 is typically 20 to 30% too narrow, by our tests.", "r²SCAN+rVV10 can choose the wrong magnetic order, or give one to a crystal that really has none."], "values": {"formation_energy_eV_per_atom": -2.161, "energy_above_hull_meV_per_atom": 0, "cohesive_energy_eV_per_atom": 5.0, "band_gap_eV": 2.65, "gap_is_direct": true, "least_direct_gap_eV": 2.65, "density_g_per_cm3": 4.15, "volume_Å3_per_atom": 26.06, "magnetic_order": "antiferromagnetic", "kind_of_order_is_decided_in_this_method": true, "net_moment_μB_per_formula_unit": 0.0, "dimensions_of_bonding": 3, "is_polar": false, "nearest_neighbours_Å": {"Gd–S": 2.79, "K–S": 3.18}, "neighbours": {"K": "6 S at 3.18 Å [KS₆ octahedron, angles 80 to 100°]", "Gd": "6 S at 2.79 Å [GdS₆ octahedron, angles 86 to 94°]", "S": "3 Gd at 2.79 Å and 3 K at 3.18 Å"}, "lowest_mixture_of_other_formulas": [{"formula": "Gd2S3", "space_group": "Pnma", "share_of_atoms": 0.625, "formation_energy_eV_per_atom": -2.392, "structure_is_from": "the Materials Project"}, {"formula": "K2S", "space_group": "Fm-3m", "share_of_atoms": 0.375, "formation_energy_eV_per_atom": -1.27, "structure_is_from": "the Materials Project"}], "energy_above_that_mixture_meV_per_atom": -190}, "measured": ["Measured at 303 K: a = 4.071 Å and c = 21.901 Å (Fábry et al., Acta Crystallographica B, 2014; COD 2105801). The relaxed volume is 0.5% smaller. In the measured cell, the relaxed fractional coordinates put every atom within 0.01 Å of its measured place.", "The measured optical gap is 3.76 eV, at room temperature, from photoluminescence excitation spectra, on an Eu-doped single crystal, taken here to be of the form with space group R-3m (Jarý et al., Materials, 2015).", "Measured on KGdS2 (R-3m): band gap 3.76 eV (doped, band edge in photoluminescence excitation).", "Measured: volume 26.20 Å³/atom (303 K, diffraction).", "Measured: volume 26.29 Å³/atom (293 K, diffraction)."], "structure": {"cell": {"a": 4.07, "c": 21.799}, "sites": [["K", "3a", 0, 0, 0], ["Gd", "3b", 0, 0, 0.5], ["S", "6c", 0, 0, 0.2353]], "relaxed_in": "r²SCAN+rVV10", "before_relaxation": {"source": "a measured one from the Crystallography Open Database", "space_group": "R-3m", "cell": {"a": 4.071, "c": 21.901}, "sites": [["K", "3a", 0, 0, 0], ["Gd", "3b", 0, 0, 0.5], ["S", "6c", 0, 0, 0.235]]}}, "notes_on_the_results": {"notes": ["Through its 6 S, Gd shares edges with 6 Gd. That count leaves out K.", "The formation energy is relative to bcc K, ferromagnetic hcp Gd and orthorhombic S₈.", "An estimate puts this formula's other structure higher. It rests on a stored DFT result in the DFT code's r²SCAN, shifted by a fit to the scale of the DFT code's r²SCAN+rVV10. Only the shift depends on a structure that a learned potential relaxed. The nearest is in space group P6_3/mmc, and is estimated to lie about 5 meV per atom higher.", "The relaxed crystal is itself among the listed phases, one from the Materials Project, and the Materials Project or the COD lists a sample in its space group."]}, "run_times": {"relaxation_and_ground_state": ["r²SCAN+rVV10 single point, 7 runs (spin-polarised): from 6 s (4 atoms, 108 k-points, light settings) to 10 s (4 atoms, 400 k-points) on 4 vCPUs (AMD EPYC), summing to 55 s.", "r²SCAN+rVV10 single point, 2 runs (spin-polarised): 7 s (16 atoms, 32 k-points, light settings) and 8 s (8 atoms, 200 k-points) on 16 vCPUs (AMD EPYC).", "r²SCAN+rVV10 relaxation (4 atoms, 108 k-points, spin-polarised, 5 steps): 14 s on 4 vCPUs (AMD EPYC).", "r²SCAN+rVV10 single point with band energies, 2 runs (8 atoms, 200 k-points, spin-polarised): 8 s (bands at 21 k-points) and 14 s (bands at 111 k-points) on 16 vCPUs (AMD EPYC).", "Together these used 14 vCPU-minutes."]}}